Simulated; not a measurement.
{"formula": "Ni2AuAl3", "space_group": "P4/mmm", "property": "electric field gradients and quadrupole couplings", "method": {"name": "r²SCAN", "program": "dft", "known_error": "These runs use's own PAW data, which differ from the ground state's."}, "notes": ["The gradients are for atoms at rest. Vzz is the tensor's principal value of largest size. A coupling is the size of eQVzz/h, for the isotope's tabulated quadrupole moment Q (Stone, IAEA, INDC(NDS)-0833, 2021). A site's number counts its element's sites in the structure's order.", "Spin–orbit coupling is left out, which can move the gradients at and beside Au. In our tests it moved some heavy elements' by next to nothing, and Bi's in Bi₂Se₃ by over half."], "caution": "Some of these results are doubtful; see the notes after them.", "values": {"sites": {"Ni": {"Vzz_1e21_V_per_m2": null}, "Au": {"Vzz_1e21_V_per_m2": 3.59, "asymmetry": 0.0, "Vzz_axis": "along c", "isotope": "197Au", "quadrupole_coupling_size_MHz": 47.5, "highest_NQR_line_MHz": 23.8}, "Al1": {"Vzz_1e21_V_per_m2": 0.38, "asymmetry": 0.0, "isotope": "27Al", "quadrupole_coupling_size_MHz": 1.35, "highest_NQR_line_MHz": 0.405}, "Al2": {"Vzz_1e21_V_per_m2": 0.59, "asymmetry": 0.0, "isotope": "27Al", "quadrupole_coupling_size_MHz": 2.11, "highest_NQR_line_MHz": 0.633}}}, "structure": {"cell": {"a": 2.906, "c": 9.352}, "sites": [["Ni", "2g", 0, 0, 0.3476], ["Au", "1a", 0, 0, 0], ["Al", "1d", 0.5, 0.5, 0.5], ["Al", "2h", 0.5, 0.5, 0.1998]], "relaxed_in": "r²SCAN", "starting_structure": "a calculated one from the Alexandria database"}, "ground_state": {"method": "r²SCAN", "program": "dft", "energy_above_hull_meV_per_atom": 50, "magnetic_order": "none"}, "notes_on_the_results": {"notes": ["In 10²¹ V/m², Vzz comes out as +0.02 (asymmetry 0.00) at Ni. That isn't given as a value, since it changes much with the k-points.", "By Löwdin's projections in the DFT code, Au's d orbitals hold 9.60 electrons, and dxy + dx²−y² − (dxz + dyz)/2 − dz² is +0.02, with z along the axis of Vzz. These counts move charge from anions to cations, so they compare only between sites with like neighbours, and to about 0.03 electron. A positive imbalance makes Vzz more positive, but uneven p orbitals, which aren't counted, often outweigh it.", "The gradient at Au is less sure than the known error says. Those of linear gold(I) were 11 to 38% too small, and those of square-planar gold(III) up to 1.9 mm/s off, most of all where the measured one is near zero.", "At Al1 and Al2, a coarser mesh of k-points may change the gradient by up to a quarter, or by 0.04 × 10²¹ V/m² where it is small."]}, "run_times": {"this_property": ["r²SCAN single point with electric field gradients (6 atoms, 4,704 k-points): 38 s on 4 vCPUs (Intel Xeon).", "r²SCAN single point with electric field gradients on a coarser k-mesh as a check (6 atoms, 2,420 k-points): 13 s on 4 vCPUs (Intel Xeon).", "r²SCAN single point (6 atoms, 1,152 k-points): 14 s on 4 vCPUs (AMD EPYC).", "Together these used 4.3 vCPU-minutes."]}}